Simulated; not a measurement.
{"formula": "RbUOBr4", "space_group": "C2/m", "property": "band gap", "method": {"name": "HSE06, without phonons or spin–orbit coupling", "program": "dft", "known_error": "We have no test on such magnets, and in our tests on four magnetic dioxides of actinides HSE06 missed the measured gap by 0.3 eV on average."}, "notes": ["Whether the gap is direct is judged in the zone of the magnetic cell, which is twice as large as the crystal's primitive cell and folds its bands.", "Spin–orbit coupling, which is left out, splits a partly filled f shell, and may change this gap markedly.", "The remaining notes are on the crystal's structure and ground state.", "A partly filled 5f shell has several states in r²SCAN, and a calculation can end in one that is up to 0.1 eV per atom above the lowest, with another gap and another ranking of the magnetic orders.", "The ground state's moments on uranium are the spins alone, without the orbital moments that spin–orbit coupling brings. The real moments on uranium, and their order, may be quite different, or they may vanish.", "r²SCAN puts the filled 5f levels of uranium too high and the empty ones too low, so the real gap may be much wider than r²SCAN's, as it was by 1.5 to 2 eV in our tests of three dioxides.", "r²SCAN+rVV10 can choose the wrong magnetic order, or give one to a crystal that really has none."], "structure": {"cell": {"a": 13.442, "b": 4.124, "c": 8.132, "beta": 108.06}, "sites": [["Rb", "2a", 0, 0, 0], ["U", "2d", 0, 0.5, 0.5], ["O", "2c", 0, 0, 0.5], ["Br", "4i", 0.3499, 0, 0.1824], ["Br", "4i", 0.3541, 0, 0.6699]], "relaxed_in": "r²SCAN+rVV10", "starting_structure": "a guess, made by putting other elements into another crystal's structure, and relaxing or resizing it with learned potentials"}, "values": {"band_gap_eV": 3.19, "gap_type": "indirect", "least_direct_gap_eV": 3.23, "band_gap_with_spin_orbit_eV": null}, "ground_state": {"method": "r²SCAN+rVV10", "program": "dft", "energy_above_hull_meV_per_atom": 0, "band_gap_eV": 1.53, "band_gap_with_spin_orbit_eV": 1.26, "magnetic_order": "antiferromagnetic"}, "notes_on_the_results": {"notes": ["HSE06 with spin–orbit coupling isn't set up here for magnets. The change that the coupling makes in r²SCAN+rVV10 would leave a gap of 2.92 eV, but what it does to this partly filled shell there needn't hold in HSE06."]}, "run_times": {"this_property": ["HSE06 single point with band energies, 2 runs (14 atoms, 3×3×3 k-mesh, bands at 8 k-points, spin-polarised): 5.3 to 5.5 min each on 32 vCPUs (AMD EPYC).", "PBEsol+U single point, 2 runs (14 atoms, 8 k-points, spin-polarised): 10 to 15 s each on 4 vCPUs (AMD EPYC).", "PBEsol+U search for the lowest filling of the orbitals (14 atoms, 8 k-points, spin-polarised, light settings): 29 s on 4 vCPUs (AMD EPYC).", "Together these used 5.8 vCPU-hours."]}}